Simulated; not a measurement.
{"formula": "Rb3K4LiCl8", "space_group": "C2/m", "property": "refractive index and optical absorption", "method": {"name": "r²SCAN+rVV10 by independent particles, moved to HSE06's gap, without excitons, local fields, phonons or spin–orbit coupling", "program": "dft", "known_error": "In our tests on 54 crystals with direct gaps over 1.2 eV, it missed the refractive index measured below the gap by 3% on average, while Abbe numbers were about a quarter too high, and absorption near the edge was often only half the measured."}, "notes": ["The onsets rest on HSE06's gap, which is too narrow in such halides, and leave out excitons, which lower a real edge and so take back part of that error. In our tests on five, that gap lay from 1.5 eV under the measured edge of absorption to 0.3 above it.", "The remaining notes are on the crystal's structure and ground state.", "The gap of a halide in r²SCAN+rVV10 is typically 25 to 35% too narrow, by our tests."], "values": {"refractive_index_at_long_wavelengths": 1.56, "electronic_permittivity": 2.42, "refractive_index_at_589_nm": 1.57, "birefringence_at_long_wavelengths": 0.002, "birefringence_at_589_nm": 0.002, "abbe_number": 50, "onset_of_direct_absorption_at_1_per_μm_eV": 6.3, "onset_above_band_gap_eV": 0.02, "onset_of_direct_absorption_at_10_per_μm_eV": 7.08, "direct_absorption_at_589_nm_per_μm": 0, "efficiency_of_an_ideal_solar_cell_0.5_μm_thick_by_direct_absorption_percent": 0.0}, "structure": {"cell": {"a": 15.365, "b": 8.869, "c": 8.802, "beta": 124.89}, "sites": [["Rb", "2a", 0, 0, 0], ["Rb", "4e", 0.25, 0.25, 0], ["K", "2c", 0, 0, 0.5], ["K", "2d", 0, 0.5, 0.5], ["K", "4f", 0.25, 0.25, 0.5], ["Li", "2b", 0, 0.5, 0], ["Cl", "4i", 0.2475, 0, 0.7382], ["Cl", "4i", 0.255, 0, 0.2649], ["Cl", "8j", 0.0043, 0.2782, 0.2344]], "relaxed_in": "r²SCAN+rVV10", "starting_structure": "a calculated one from the Alexandria database"}, "ground_state": {"method": "r²SCAN+rVV10", "program": "dft", "energy_above_hull_meV_per_atom": 57, "magnetic_order": "none"}, "notes_on_the_results": {"notes": ["Every transition is moved up by 0.79 eV, which makes the least direct gap 6.28 eV, as in HSE06. That is also its band gap. The calculated cell is nearly 4 copies of a smaller one, whose bands it folds together, so the least direct gap here may be an indirect gap of that smaller cell.", "The transition across r²SCAN+rVV10's least direct gap, at Γ in this cell's folded zone, is allowed: its Kane energy 2|p|²/m is 5.76 eV, as a mean over polarisations. That is summed over the 3 transitions within about 0.03 eV of the lowest.", "The polarisations' onsets lie close together: their spread, from where one reaches 1 per μm to where all do, is 0.03 eV.", "Up to 13 eV, the mean ε₂, smoothed by 0.1 eV, has peaks of 3.4 at 8.9 eV and 3.9 at 11.8 eV."]}, "run_times": {"this_property": ["HSE06 single point with band energies (16 atoms, 16 k-points, bands at 4 k-points): 28 s on 16 vCPUs (Intel Xeon).", "r²SCAN+rVV10 single point with independent-particle optics (16 atoms, 48 k-points, 147 bands, k·p interpolation between the k-points): 49 s on 16 vCPUs (Intel Xeon).", "r²SCAN+rVV10 single point with independent-particle optics (16 atoms, 48 k-points, 1 k-point for the optics, 47 empty bands): 21 s on 16 vCPUs (Intel Xeon).", "Together these used 26 vCPU-minutes."]}}